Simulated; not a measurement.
{"material": "amorphous Sc₁O₁.₀₉N₀.₂₇ on SiGe", "family": "amorphous insulators on silicon, germanium and other cubic channels", "design": {"channel": "SiGe", "host": "Sc", "guest": null, "share": 0.3, "nitrogen": 0.2}, "what": "one periodic stack of amorphous Sc₁O₁.₀₉N₀.₂₇ and SiGe(001), with two interfaces", "formula": "Sc54Ge44N18O70Si44", "method": "A stack is periodic, with two abrupt interfaces on SiGe(001), and has no native oxide, interlayer, hydrogen or fixed charge. The insulator has just enough extra anions to take the electrons of the faces' cut bonds. The channel is an unstrained, ordered cell of eight atoms, and not a random alloy. The insulator was melted and quenched between the faces by the learned potential PET-MAD, with every mass set to 25 u, under restraints that keep the channel whole, its back bonds free of anions, the anions apart and the film unpolarised. Then r²SCAN relaxed it for up to about eight steps at one k-point, with the channel's inner planes held, and lined up the two sides by the potentials at their atoms. The insulator's edges are medians over 6 cells of the glass alone, which PET-MAD quenched and r²SCAN relaxed. They are from PBE0 with 1/ε∞ of exact exchange, in one snapshot of PET-MAD's zero-point and 300 K vibrations. The channel's edges are HSE06's at r²SCAN's lattice, with the valence edge raised as spin–orbit coupling raises r²SCAN's. The code is our DFT code, but for the channel's lattice and spin–orbit shift and the glass's ε∞, which are VASP's.", "check_against_measurements": {"summary": "This method failed its check, against internal photoemission from one group on 12 channels and photoemission from seven groups on silicon. Between channels, a change in the insulator's conduction edge over the channel's valence edge was 0.68 eV off (root mean square), where 0.5 was allowed and predicting no change gives 0.70. A change of insulator was 0.69 eV off for electrons, against 0.64, and 0.87 for holes, against 0.92. Without silica, both were about twice as far off as predicting no change. Against internal photoemission, the conduction edges of insulators other than silica lay 0.5 eV too low on silicon, on average, and 0.5 eV too high on germanium. Barriers for holes were 0.7 eV too high on average, and Al₂O₃'s and HfO₂'s on silicon 0.9 to 2.3 eV too high. Nine of the alloy channels weren't compared, SiGe among them. The channel's gap, which the barrier for electrons subtracts, is unchecked, as are the density, the permittivity and the bonds.", "properties": {}}, "caveats": ["The potential feels no long-range field, and it sets where the ions near the interface end up, and so the interface's dipole. Melting eight pairs again in r²SCAN moved their mean barriers by up to 0.7 eV, and the standard errors leave that out.", "A stack has a gap if r²SCAN gives it over 0.3 eV at its one k-point. The others are averaged in, and the mean is unsound if they are the majority.", "By our own rule, a cell is partly crystallised if its cations' strongest Bragg peak is over half a perfect crystal's. Glassy ones have 0.15 to 0.4 of it, and some lie between.", "The hybrid's gaps of these glasses can miss those of real films by about 2 eV either way. Silica's is 9.9 eV against a measured 8.9 (Afanas'ev and Stesmans, 2000)."], "this_stack": {"electron_barrier_ev": 1.428, "hole_barrier_ev": 1.95, "r2scan_gap_at_one_k_point_ev": 0.827}, "mean_of_all_stacks": {"electron_barrier_ev": 1.619, "hole_barrier_ev": 1.759, "percent_with_a_gap": 70.0}, "partly_crystallised": false, "strongest_bragg_peak_of_the_cations": 0.284, "mean_atom_of_the_channel_faces": {"bonds_to_insulator_anions": 2.0, "bonds_to_insulator_cations": 0.0, "bonds_along_the_face": 0.0, "share_with_under_four_bonds": 0.062}, "largest_force_left_ev_angstrom": 0.277, "quench_ps": 13.8, "structure_from_learned_potential": {"lattice_angstrom": [[11.106, 0.0, 0.0], [0.0, 11.106, 0.0], [0.0, 0.0, 31.406]], "sites_fractional": [["Si", 0.9827, 0.9922, 0.4439], ["Ge", 0.2952, 0.2717, 0.4409], ["Si", 0.0212, 0.5122, 0.4404], ["Ge", 0.2421, 0.6881, 0.4592], ["Si", 0.5087, 0.013, 0.4379], ["Ge", 0.7183, 0.2206, 0.446], ["Si", 0.5018, 0.4814, 0.4392], ["Ge", 0.7959, 0.7668, 0.4479], ["Si", 0.1296, 0.3707, 0.4001], ["Ge", 0.3853, 0.1262, 0.3917], ["Si", 0.1358, 0.8699, 0.4084], ["Ge", 0.3792, 0.6192, 0.3999], ["Si", 0.6322, 0.3709, 0.3963], ["Ge", 0.8746, 0.1233, 0.3984], ["Si", 0.6278, 0.8677, 0.4026], ["Ge", 0.8932, 0.6296, 0.3959], ["Si", 0.0038, 0.2492, 0.3553], ["Ge", 0.2429, 0.9972, 0.356], ["Si", 0.0155, 0.7602, 0.3553], ["Ge", 0.2482, 0.4996, 0.3543], ["Si", 0.5092, 0.2539, 0.3512], ["Ge", 0.7446, 0.9967, 0.3549], ["Si", 0.5036, 0.7482, 0.3561], ["Ge", 0.7525, 0.5056, 0.3543], ["Si", 0.1223, 0.125, 0.3094], ["Ge", 0.3778, 0.375, 0.3094], ["Si", 0.1223, 0.625, 0.3094], ["Ge", 0.3778, 0.875, 0.3094], ["Si", 0.6223, 0.125, 0.3094], ["Ge", 0.8778, 0.375, 0.3094], ["Si", 0.6223, 0.625, 0.3094], ["Ge", 0.8778, 0.875, 0.3094], ["Si", 0.0027, 0.0, 0.2652], ["Ge", 0.2472, 0.25, 0.2652], ["Si", 0.0027, 0.5, 0.2652], ["Ge", 0.2472, 0.75, 0.2652], ["Si", 0.5027, 0.0, 0.2652], ["Ge", 0.7472, 0.25, 0.2652], ["Si", 0.5027, 0.5, 0.2652], ["Ge", 0.7472, 0.75, 0.2652], ["Si", 0.1223, 0.375, 0.221], ["Ge", 0.3778, 0.125, 0.221], ["Si", 0.1223, 0.875, 0.221], ["Ge", 0.3778, 0.625, 0.221], ["Si", 0.6223, 0.375, 0.221], ["Ge", 0.8778, 0.125, 0.221], ["Si", 0.6223, 0.875, 0.221], ["Ge", 0.8778, 0.625, 0.221], ["Si", 0.0027, 0.25, 0.1768], ["Ge", 0.2472, 0.0, 0.1768], ["Si", 0.0027, 0.75, 0.1768], ["Ge", 0.2472, 0.5, 0.1768], ["Si", 0.5027, 0.25, 0.1768], ["Ge", 0.7472, 0.0, 0.1768], ["Si", 0.5027, 0.75, 0.1768], ["Ge", 0.7472, 0.5, 0.1768], ["Si", 0.1223, 0.125, 0.1326], ["Ge", 0.3778, 0.375, 0.1326], ["Si", 0.1223, 0.625, 0.1326], ["Ge", 0.3778, 0.875, 0.1326], ["Si", 0.6223, 0.125, 0.1326], ["Ge", 0.8778, 0.375, 0.1326], ["Si", 0.6223, 0.625, 0.1326], ["Ge", 0.8778, 0.875, 0.1326], ["Si", 0.0074, 0.0038, 0.0856], ["Ge", 0.2473, 0.2475, 0.085], ["Si", 0.0066, 0.4987, 0.088], ["Ge", 0.246, 0.7532, 0.0851], ["Si", 0.4994, 0.0097, 0.0878], ["Ge", 0.753, 0.2449, 0.0856], ["Si", 0.501, 0.5086, 0.0891], ["Ge", 0.7478, 0.7481, 0.0885], ["Si", 0.1182, 0.3738, 0.0403], ["Ge", 0.3885, 0.1366, 0.0377], ["Si", 0.127, 0.8858, 0.0379], ["Ge", 0.3988, 0.6472, 0.0416], ["Si", 0.6236, 0.3843, 0.0475], ["Ge", 0.9011, 0.1358, 0.0369], ["Si", 0.6253, 0.8843, 0.048], ["Ge", 0.8927, 0.6346, 0.0452], ["Si", 0.9832, 0.2931, 0.9838], ["Ge", 0.2777, 0.9947, 0.9918], ["Si", 0.9836, 0.7746, 0.9958], ["Ge", 0.2714, 0.4976, 0.0082], ["Si", 0.4997, 0.293, 0.9966], ["Ge", 0.7718, 0.9841, 0.0039], ["Si", 0.5023, 0.8029, 0.9947], ["Ge", 0.7691, 0.493, 0.0054], ["O", 0.7863, 0.7468, 0.8772], ["Sc", 0.2619, 0.4922, 0.6181], ["Sc", 0.7545, 0.495, 0.4968], ["N", 0.7566, 0.2814, 0.5009], ["N", 0.5389, 0.367, 0.5501], ["Sc", 0.4471, 0.3103, 0.8407], ["Sc", 0.6505, 0.1815, 0.6733], ["Sc", 0.5119, 0.0504, 0.822], ["O", 0.2236, 0.0611, 0.9444], ["O", 0.157, 0.0719, 0.5653], ["N", 0.4542, 0.1153, 0.5516], ["O", 0.1893, 0.8212, 0.6302], ["N", 0.4844, 0.1335, 0.698], ["Sc", 0.4049, 0.4786, 0.5252], ["O", 0.3868, 0.3874, 0.9828], ["Sc", 0.439, 0.6002, 0.8467], ["O", 0.9429, 0.8309, 0.6677], ["Sc", 0.0277, 0.1819, 0.7039], ["Sc", 0.8884, 0.7109, 0.7143], ["O", 0.3286, 0.276, 0.8898], ["O", 0.326, 0.6472, 0.796], ["N", 0.6538, 0.1248, 0.7799], ["Sc", 0.3122, 0.0286, 0.5262], ["O", 0.6555, 0.5787, 0.6667], ["Sc", 0.4971, 0.229, 0.5031], ["Sc", 0.4507, 0.7515, 0.7637], ["O", 0.2631, 0.8057, 0.8991], ["O", 0.9014, 0.6878, 0.5822], ["O", 0.0125, 0.4585, 0.8381], ["Sc", 0.6971, 0.0907, 0.8984], ["O", 0.5924, 0.379, 0.7987], ["N", 0.9508, 0.5746, 0.6671], ["Sc", 0.9658, 0.3079, 0.8706], ["O", 0.7156, 0.0326, 0.9555], ["O", 0.8412, 0.1261, 0.8619], ["Sc", 0.6562, 0.8073, 0.8385], ["O", 0.7823, 0.3569, 0.8778], ["O", 0.4496, 0.8168, 0.6968], ["O", 0.2973, 0.1817, 0.4884], ["Sc", 0.1161, 0.9255, 0.7509], ["O", 0.7238, 0.5476, 0.9526], ["Sc", 0.3251, 0.2335, 0.6851], ["Sc", 0.5412, 0.9691, 0.5772], ["Sc", 0.7136, 0.9679, 0.7533], ["O", 0.894, 0.2764, 0.8002], ["O", 0.5878, 0.765, 0.9545], ["O", 0.5848, 0.6552, 0.8041], ["O", 0.6286, 0.8654, 0.5335], ["O", 0.0215, 0.712, 0.9517], ["O", 0.4058, 0.3675, 0.7247], ["O", 0.8058, 0.4741, 0.5541], ["Sc", 0.7272, 0.248, 0.8221], ["O", 0.8914, 0.8919, 0.4659], ["O", 0.9243, 0.4379, 0.4708], ["O", 0.6224, 0.195, 0.6117], ["N", 0.3391, 0.6654, 0.5082], ["O", 0.2746, 0.552, 0.8766], ["O", 0.0004, 0.3092, 0.5555], ["O", 0.2965, 0.8755, 0.7701], ["Sc", 0.4744, 0.8007, 0.5074], ["O", 0.403, 0.378, 0.642], ["Sc", 0.9398, 0.2692, 0.4988], ["O", 0.3646, 0.6429, 0.6101], ["N", 0.2479, 0.565, 0.6838], ["Sc", 0.2332, 0.849, 0.8352], ["O", 0.5806, 0.198, 0.8631], ["O", 0.8167, 0.3633, 0.6272], ["O", 0.6467, 0.3535, 0.7042], ["N", 0.5955, 0.1201, 0.4608], ["Sc", 0.4465, 0.2583, 0.594], ["O", 0.7977, 0.8826, 0.8023], ["O", 0.0989, 0.7008, 0.8485], ["N", 0.1083, 0.8227, 0.533], ["O", 0.8549, 0.8452, 0.9817], ["O", 0.7257, 0.7972, 0.7163], ["Sc", 0.2583, 0.7491, 0.5654], ["Sc", 0.3875, 0.9884, 0.7246], ["Sc", 0.0865, 0.4634, 0.6926], ["Sc", 0.3135, 0.7254, 0.663], ["O", 0.5479, 0.8998, 0.7815], ["O", 0.1187, 0.5971, 0.5822], ["Sc", 0.5121, 0.4655, 0.681], ["Sc", 0.9455, 0.4297, 0.7759], ["O", 0.812, 0.686, 0.4988], ["Sc", 0.9471, 0.4563, 0.598], ["O", 0.2785, 0.1745, 0.626], ["O", 0.0147, 0.0855, 0.6478], ["N", 0.3978, 0.8939, 0.9733], ["N", 0.1096, 0.1985, 0.8403], ["Sc", 0.7718, 0.8061, 0.5661], ["O", 0.8609, 0.3743, 0.9841], ["O", 0.6733, 0.8575, 0.62], ["O", 0.0232, 0.2789, 0.9349], ["O", 0.1091, 0.3808, 0.6314], ["O", 0.0085, 0.0856, 0.4848], ["O", 0.0017, 0.0712, 0.7509], ["O", 0.2886, 0.3766, 0.5648], ["Sc", 0.0168, 0.6711, 0.5284], ["O", 0.4884, 0.751, 0.8685], ["O", 0.1129, 0.4999, 0.7595], ["O", 0.4998, 0.4596, 0.8853], ["Sc", 0.6196, 0.7556, 0.6701], ["Sc", 0.0214, 0.9761, 0.5402], ["O", 0.0034, 0.7741, 0.757], ["Sc", 0.5276, 0.2428, 0.7521], ["O", 0.3026, 0.4092, 0.8066], ["Sc", 0.158, 0.2562, 0.5835], ["O", 0.3482, 0.9937, 0.8602], ["O", 0.9416, 0.3491, 0.7128], ["Sc", 0.8658, 0.9746, 0.6444], ["N", 0.3941, 0.1783, 0.795], ["Sc", 0.4285, 0.8824, 0.9061], ["Sc", 0.8035, 0.4535, 0.6821], ["O", 0.4184, 0.944, 0.4723], ["Sc", 0.6578, 0.407, 0.9154], ["O", 0.487, 0.5878, 0.7314], ["Sc", 0.7564, 0.7263, 0.9367], ["O", 0.8764, 0.9499, 0.5784], ["Sc", 0.7096, 0.3199, 0.5706], ["N", 0.2258, 0.0299, 0.701], ["N", 0.4055, 0.3826, 0.4657], ["O", 0.5992, 0.9566, 0.8731], ["Sc", 0.338, 0.4302, 0.9188], ["O", 0.5827, 0.2815, 0.9541], ["Sc", 0.2313, 0.1247, 0.8856], ["Sc", 0.024, 0.7106, 0.628], ["N", 0.1049, 0.6023, 0.4716], ["Sc", 0.2248, 0.252, 0.7885], ["Sc", 0.1618, 0.6724, 0.9121], ["Sc", 0.1643, 0.5425, 0.8233], ["O", 0.1751, 0.2791, 0.7223], ["Sc", 0.3105, 0.5081, 0.746], ["Sc", 0.956, 0.797, 0.8199], ["N", 0.0782, 0.9323, 0.8182], ["O", 0.2272, 0.541, 0.9558], ["O", 0.5783, 0.5478, 0.4781], ["N", 0.392, 0.878, 0.5584], ["Sc", 0.6371, 0.5267, 0.7659], ["Sc", 0.1822, 0.0141, 0.6379], ["O", 0.7672, 0.0535, 0.6899], ["O", 0.8135, 0.5429, 0.7496], ["Sc", 0.9753, 0.0934, 0.8155]]}, "structure_after_r2scan": {"lattice_angstrom": [[11.106, 0.0, 0.0], [0.0, 11.106, 0.0], [0.0, 0.0, 31.406]], "sites_fractional": [["Si", 0.9686, 0.9914, 0.4442], ["Ge", 0.2805, 0.2665, 0.4397], ["Si", 0.0074, 0.5067, 0.441], ["Ge", 0.2251, 0.6836, 0.4599], ["Si", 0.4962, 0.0059, 0.4392], ["Ge", 0.6993, 0.2169, 0.4473], ["Si", 0.486, 0.4769, 0.4399], ["Ge", 0.7856, 0.7622, 0.4478], ["Si", 0.1192, 0.3681, 0.4001], ["Ge", 0.3775, 0.122, 0.3917], ["Si", 0.1253, 0.8681, 0.4102], ["Ge", 0.3689, 0.6186, 0.401], ["Si", 0.6193, 0.3672, 0.3973], ["Ge", 0.8637, 0.1247, 0.3992], ["Si", 0.6192, 0.8641, 0.4034], ["Ge", 0.8842, 0.6259, 0.3959], ["Si", 0.9977, 0.2461, 0.3549], ["Ge", 0.2369, 0.9917, 0.3556], ["Si", 0.0099, 0.7565, 0.3556], ["Ge", 0.2435, 0.4956, 0.3544], ["Si", 0.5029, 0.2485, 0.3511], ["Ge", 0.7394, 0.9928, 0.3551], ["Si", 0.4982, 0.7446, 0.3561], ["Ge", 0.7456, 0.4993, 0.3545], ["Si", 0.1223, 0.125, 0.3094], ["Ge", 0.3778, 0.375, 0.3094], ["Si", 0.1223, 0.625, 0.3094], ["Ge", 0.3778, 0.875, 0.3094], ["Si", 0.6223, 0.125, 0.3094], ["Ge", 0.8778, 0.375, 0.3094], ["Si", 0.6223, 0.625, 0.3094], ["Ge", 0.8778, 0.875, 0.3094], ["Si", 0.0027, 0.0, 0.2652], ["Ge", 0.2472, 0.25, 0.2652], ["Si", 0.0027, 0.5, 0.2652], ["Ge", 0.2472, 0.75, 0.2652], ["Si", 0.5027, 0.0, 0.2652], ["Ge", 0.7472, 0.25, 0.2652], ["Si", 0.5027, 0.5, 0.2652], ["Ge", 0.7472, 0.75, 0.2652], ["Si", 0.1223, 0.375, 0.221], ["Ge", 0.3778, 0.125, 0.221], ["Si", 0.1223, 0.875, 0.221], ["Ge", 0.3778, 0.625, 0.221], ["Si", 0.6223, 0.375, 0.221], ["Ge", 0.8778, 0.125, 0.221], ["Si", 0.6223, 0.875, 0.221], ["Ge", 0.8778, 0.625, 0.221], ["Si", 0.0027, 0.25, 0.1768], ["Ge", 0.2472, 0.0, 0.1768], ["Si", 0.0027, 0.75, 0.1768], ["Ge", 0.2472, 0.5, 0.1768], ["Si", 0.5027, 0.25, 0.1768], ["Ge", 0.7472, 0.0, 0.1768], ["Si", 0.5027, 0.75, 0.1768], ["Ge", 0.7472, 0.5, 0.1768], ["Si", 0.1223, 0.125, 0.1326], ["Ge", 0.3778, 0.375, 0.1326], ["Si", 0.1223, 0.625, 0.1326], ["Ge", 0.3778, 0.875, 0.1326], ["Si", 0.6223, 0.125, 0.1326], ["Ge", 0.8778, 0.375, 0.1326], ["Si", 0.6223, 0.625, 0.1326], ["Ge", 0.8778, 0.875, 0.1326], ["Si", 0.0068, 0.0022, 0.0853], ["Ge", 0.2471, 0.246, 0.0856], ["Si", 0.0042, 0.498, 0.0878], ["Ge", 0.2473, 0.7498, 0.0856], ["Si", 0.4974, 0.01, 0.0887], ["Ge", 0.7524, 0.2445, 0.0859], ["Si", 0.5035, 0.5039, 0.0892], ["Ge", 0.7462, 0.7488, 0.0898], ["Si", 0.1166, 0.3693, 0.0409], ["Ge", 0.3829, 0.1297, 0.0371], ["Si", 0.1243, 0.8764, 0.0376], ["Ge", 0.4001, 0.6409, 0.0426], ["Si", 0.6204, 0.3769, 0.0456], ["Ge", 0.8946, 0.1318, 0.0371], ["Si", 0.6218, 0.8833, 0.0502], ["Ge", 0.8815, 0.6292, 0.0453], ["Si", 0.9827, 0.2837, 0.9852], ["Ge", 0.2807, 0.9752, 0.9928], ["Si", 0.9698, 0.771, 0.9978], ["Ge", 0.2682, 0.495, 0.0106], ["Si", 0.49, 0.2862, 0.9957], ["Ge", 0.7614, 0.984, 0.0048], ["Si", 0.5083, 0.7911, 0.9977], ["Ge", 0.7653, 0.4847, 0.0031], ["O", 0.7701, 0.7476, 0.8771], ["Sc", 0.2271, 0.4897, 0.6201], ["Sc", 0.7361, 0.4895, 0.4962], ["N", 0.7353, 0.282, 0.5017], ["N", 0.5048, 0.3581, 0.5515], ["Sc", 0.4044, 0.3156, 0.8398], ["Sc", 0.6066, 0.1676, 0.6739], ["Sc", 0.4698, 0.0511, 0.8243], ["O", 0.2375, 0.0208, 0.9402], ["O", 0.1236, 0.0674, 0.5663], ["N", 0.4232, 0.1098, 0.5517], ["O", 0.1531, 0.8175, 0.6327], ["N", 0.439, 0.1277, 0.6992], ["Sc", 0.3706, 0.4692, 0.5258], ["O", 0.3773, 0.3809, 0.9823], ["Sc", 0.3865, 0.6256, 0.8604], ["O", 0.9033, 0.8182, 0.6706], ["Sc", 0.9892, 0.1679, 0.7059], ["Sc", 0.8447, 0.698, 0.7169], ["O", 0.2923, 0.2627, 0.889], ["O", 0.2835, 0.6549, 0.8049], ["N", 0.6108, 0.1202, 0.7811], ["Sc", 0.2822, 0.0243, 0.5269], ["O", 0.6153, 0.5741, 0.6715], ["Sc", 0.4703, 0.2213, 0.5032], ["Sc", 0.4094, 0.7493, 0.7679], ["O", 0.26, 0.7638, 0.8913], ["O", 0.8752, 0.6684, 0.5837], ["O", 0.971, 0.4443, 0.8392], ["Sc", 0.6522, 0.1052, 0.9042], ["O", 0.5538, 0.3761, 0.7985], ["N", 0.9108, 0.5624, 0.6679], ["Sc", 0.9276, 0.2934, 0.8715], ["O", 0.7007, 0.0325, 0.9571], ["O", 0.7971, 0.1248, 0.8654], ["Sc", 0.622, 0.8108, 0.8457], ["O", 0.7419, 0.3526, 0.8785], ["O", 0.4115, 0.8132, 0.6996], ["O", 0.2767, 0.1762, 0.4873], ["Sc", 0.0652, 0.9133, 0.7526], ["O", 0.7191, 0.5343, 0.95], ["Sc", 0.2829, 0.2314, 0.686], ["Sc", 0.5162, 0.9669, 0.5781], ["Sc", 0.6712, 0.9611, 0.756], ["O", 0.8541, 0.2645, 0.802], ["O", 0.6114, 0.7476, 0.9653], ["O", 0.5365, 0.6597, 0.8116], ["O", 0.6028, 0.8556, 0.5363], ["O", 0.9877, 0.704, 0.9518], ["O", 0.3634, 0.3644, 0.7264], ["O", 0.7663, 0.4721, 0.5554], ["Sc", 0.6846, 0.2436, 0.823], ["O", 0.8765, 0.8903, 0.4655], ["O", 0.9104, 0.4344, 0.4723], ["O", 0.587, 0.178, 0.6117], ["N", 0.3171, 0.6594, 0.5103], ["O", 0.2206, 0.5268, 0.8797], ["O", 0.9664, 0.3086, 0.5571], ["O", 0.2489, 0.8659, 0.7691], ["Sc", 0.45, 0.7958, 0.5091], ["O", 0.368, 0.3716, 0.6436], ["Sc", 0.9177, 0.2647, 0.4996], ["O", 0.3339, 0.6405, 0.6149], ["N", 0.2059, 0.5606, 0.6861], ["Sc", 0.1937, 0.8347, 0.833], ["O", 0.5366, 0.2014, 0.8626], ["O", 0.7762, 0.3597, 0.6279], ["O", 0.6034, 0.3394, 0.7029], ["N", 0.5795, 0.1138, 0.4633], ["Sc", 0.4118, 0.2507, 0.5951], ["O", 0.7599, 0.8892, 0.8062], ["O", 0.0569, 0.6919, 0.8527], ["N", 0.0825, 0.8161, 0.5349], ["O", 0.85, 0.8526, 0.9836], ["O", 0.6821, 0.7861, 0.7214], ["Sc", 0.2329, 0.7451, 0.568], ["Sc", 0.3399, 0.9853, 0.7268], ["Sc", 0.0469, 0.4521, 0.694], ["Sc", 0.2752, 0.7222, 0.6665], ["O", 0.5048, 0.8966, 0.786], ["O", 0.096, 0.5947, 0.5844], ["Sc", 0.4725, 0.4596, 0.6842], ["Sc", 0.9036, 0.4181, 0.7768], ["O", 0.7974, 0.6828, 0.4993], ["Sc", 0.9049, 0.4574, 0.6], ["O", 0.2404, 0.1683, 0.6273], ["O", 0.9707, 0.0745, 0.6498], ["N", 0.3994, 0.8727, 0.9743], ["N", 0.0667, 0.183, 0.8416], ["Sc", 0.7442, 0.7904, 0.5684], ["O", 0.8676, 0.3732, 0.9838], ["O", 0.6476, 0.8488, 0.6229], ["O", 0.0213, 0.2586, 0.9362], ["O", 0.0766, 0.3754, 0.6334], ["O", 0.9892, 0.0819, 0.4863], ["O", 0.9527, 0.0588, 0.7527], ["O", 0.2554, 0.3717, 0.566], ["Sc", 0.9957, 0.6625, 0.5294], ["O", 0.4883, 0.7473, 0.8851], ["O", 0.0698, 0.4941, 0.761], ["O", 0.4529, 0.4616, 0.8875], ["Sc", 0.5801, 0.7515, 0.6732], ["Sc", 0.9913, 0.9673, 0.5411], ["O", 0.9552, 0.7617, 0.7604], ["Sc", 0.488, 0.2384, 0.7523], ["O", 0.2554, 0.4038, 0.8066], ["Sc", 0.1229, 0.2539, 0.5851], ["O", 0.3036, 0.9808, 0.857], ["O", 0.8999, 0.3383, 0.7144], ["Sc", 0.8224, 0.9597, 0.6462], ["N", 0.3518, 0.1761, 0.7951], ["Sc", 0.3928, 0.8888, 0.9072], ["Sc", 0.7618, 0.4414, 0.6844], ["O", 0.4022, 0.939, 0.4728], ["Sc", 0.6207, 0.412, 0.9144], ["O", 0.444, 0.5833, 0.737], ["Sc", 0.7666, 0.7152, 0.9382], ["O", 0.8496, 0.9314, 0.5802], ["Sc", 0.6768, 0.315, 0.5707], ["N", 0.178, 0.0281, 0.7028], ["N", 0.3864, 0.3796, 0.4656], ["O", 0.5574, 0.9661, 0.877], ["Sc", 0.2976, 0.4134, 0.9209], ["O", 0.5655, 0.2673, 0.9512], ["Sc", 0.1933, 0.114, 0.8859], ["Sc", 0.9916, 0.7023, 0.6309], ["N", 0.089, 0.5969, 0.473], ["Sc", 0.18, 0.2435, 0.79], ["Sc", 0.1329, 0.6579, 0.9137], ["Sc", 0.1191, 0.5337, 0.8254], ["O", 0.1329, 0.2728, 0.7244], ["Sc", 0.2692, 0.503, 0.7488], ["Sc", 0.9108, 0.7879, 0.8245], ["N", 0.0353, 0.921, 0.8197], ["O", 0.2127, 0.5431, 0.9599], ["O", 0.5642, 0.5414, 0.4784], ["N", 0.3652, 0.8753, 0.56], ["Sc", 0.5944, 0.5341, 0.7724], ["Sc", 0.14, 0.0091, 0.6391], ["O", 0.7195, 0.0375, 0.6914], ["O", 0.7706, 0.5337, 0.7525], ["Sc", 0.9259, 0.0782, 0.8177]]}, "definitions": "The barrier for holes is the channel's valence edge less the insulator's, and that for electrons is the insulator's conduction edge less the channel's. By our own rule, the glass's valence edge passes over one filled level for every 20 anions, which in oxides usually puts it 0.2 to 0.7 eV under the highest, and with nitrogen can put it further. Its conduction edge passes over up to as many empty levels that are spread over fewer than ten atoms.", "run_times": ["r²SCAN and HSE06 on the channel's crystal in our DFT code (8 atoms): 40 s on 16 vCPUs (AMD EPYC).", "melt, quench and vibrations of the glass with PET-MAD, 6 runs (111 atoms): 2,150 to 3,052 s each on 4 vCPUs (AMD EPYC).", "r²SCAN relaxation of the glass in our DFT code, 6 runs (111 atoms): 110 to 564 s each on 16 vCPUs (AMD EPYC).", "levels of the glass in our DFT code, once with HSE06 and twice with dielectric-dependent PBE0, 6 runs (111 atoms): 247 to 531 s each on 16 vCPUs (AMD EPYC).", "melt and quench of the insulator on the channel with PET-MAD, 10 runs (230 atoms): 503 to 1,784 s each on 16 vCPUs (AMD EPYC, Intel Xeon).", "r²SCAN relaxation of the stack in our DFT code, 10 runs (230 atoms): 162 to 500 s each on 16 vCPUs (AMD EPYC, Intel Xeon)."]}